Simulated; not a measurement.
{"material": "amorphous Ti₅₈Nb₁₉Al₁₄La₉ oxide", "nominal_atomic_percent": {"Al": 4.7, "La": 3.02, "Nb": 6.38, "O": 66.44, "Ti": 19.46}, "how_its_cells_were_made": "The learned potential PET-MAD-S 1.6 cooled 6 melts of about 99 atoms (starting temperature 2800 to 3400 K) at 61 to 75 K/ps, with its pressure corrected to DFT's, to 45% of their starting temperature, and then to 300 K in a few ps. VASP, in r²SCAN+rVV10 without spin, then relaxed each glass's atoms and volume at 0 K. Springs kept the hot anions from pairing. So fast a quench leaves more disorder than a real glass has, and the composition may really crystallise or unmix.", "cell": "Number 4 of 6. One cell's values scatter about the glass's.", "atoms_in_the_cell": {"Al": 5, "La": 3, "Nb": 6, "O": 65, "Ti": 19}, "structure": {"method": "A learned potential's quench, last relaxed in r²SCAN+rVV10 by our DFT code.", "cubic_cell_side_angstrom": 10.499, "positions_angstrom": {"Al": [[3.81, 1.98, 6.05], [5.09, 8.57, 3.52], [4.72, 7.2, 6.27], [1.2, 0.02, 1.72], [4.5, 4.31, 7.47]], "La": [[10.2, 5.31, 3.61], [9.77, 5.26, 9.94], [7.15, 1.28, 7.26]], "Nb": [[2.89, 1.78, 9.29], [0.66, 0.34, 6.5], [7.13, 0.21, 0.18], [1.99, 8.04, 4.38], [6.46, 3.8, 9.79], [9.58, 7.82, 6.56]], "O": [[9.36, 9.42, 2.66], [1.04, 3.2, 3.48], [3.37, 2.08, 4.24], [3.31, 0.08, 8.7], [4.73, 0.23, 2.91], [2.46, 0.71, 5.96], [6.69, 5.0, 2.98], [3.84, 2.49, 7.81], [1.46, 6.28, 10.18], [3.97, 3.76, 5.79], [1.25, 1.21, 0.09], [8.75, 9.49, 6.39], [0.37, 4.71, 7.69], [8.94, 0.23, 10.24], [5.52, 3.84, 1.14], [9.51, 1.11, 7.51], [2.22, 3.56, 10.16], [7.94, 3.97, 0.69], [0.29, 6.72, 5.48], [1.53, 9.06, 0.76], [6.18, 3.49, 7.57], [7.9, 1.08, 4.66], [0.55, 9.83, 8.46], [7.52, 5.13, 8.97], [8.62, 7.79, 4.67], [8.51, 3.54, 6.79], [1.58, 9.75, 3.4], [5.86, 7.21, 2.45], [8.37, 6.69, 7.29], [6.12, 10.24, 9.11], [9.81, 7.79, 10.36], [7.7, 5.44, 5.16], [6.71, 9.55, 3.8], [9.8, 2.86, 9.29], [2.87, 8.07, 9.32], [1.65, 4.77, 5.25], [0.23, 4.26, 1.36], [5.35, 1.09, 5.7], [2.98, 7.01, 5.79], [1.22, 7.01, 3.1], [10.2, 0.29, 4.74], [8.6, 6.7, 2.3], [1.27, 1.76, 8.05], [8.77, 3.23, 3.37], [7.26, 8.97, 0.87], [3.96, 5.37, 3.59], [6.96, 1.36, 1.67], [5.7, 2.61, 3.33], [3.09, 3.52, 2.13], [2.95, 5.33, 7.9], [6.98, 2.03, 9.55], [4.92, 8.39, 7.5], [5.49, 5.74, 6.9], [5.72, 7.44, 4.85], [4.56, 8.98, 0.42], [0.04, 1.34, 2.24], [3.48, 8.03, 2.73], [0.31, 2.36, 5.72], [0.52, 7.27, 7.88], [2.61, 1.06, 2.13], [3.88, 6.16, 0.72], [4.72, 4.51, 9.32], [0.95, 9.02, 5.87], [4.24, 1.72, 0.18], [3.76, 9.24, 4.74]], "Ti": [[10.3, 1.12, 9.34], [4.3, 2.09, 1.98], [1.54, 5.85, 6.75], [6.18, 0.95, 4.03], [1.0, 8.27, 9.44], [5.02, 5.56, 2.17], [7.29, 5.05, 6.96], [10.15, 3.07, 7.32], [2.9, 5.24, 9.83], [8.55, 9.67, 4.33], [8.85, 8.22, 1.37], [3.19, 7.99, 0.9], [10.06, 2.0, 3.93], [7.18, 6.65, 3.9], [3.07, 0.27, 3.91], [4.45, 9.19, 8.99], [1.31, 2.88, 1.56], [7.24, 3.36, 2.26], [2.94, 3.97, 4.21]]}}, "density": {"method": "The volume that VASP's r²SCAN+rVV10 gave after the learned potential's quench.", "known_error": "It was 4% from the measured density (root mean square) in 45 oxide glasses and dense films.", "g_per_cm3": 4.39}, "thermal_conductivity": {"method": "Calculated by the harmonic theory of Allen and Feldman, in r²SCAN+rVV10 without spin, by our plane-wave PAW DFT code. That relaxed the cell's atoms again at its volume, to 0.003 eV/Å, and found its force constants by perturbation theory, at 500 eV and Γ. They were interpolated to 4×4×4 wavevectors, with the long-ranged forces of the Born charges. A mode's diffusivity sums its couplings to the others by the heat flux, and we gave that sum's delta function a Gaussian's standard deviation of 1.3 meV, which is four spacings of the lower half of the modes. The modes have Bose–Einstein statistics, and the structure is frozen at every temperature. Anharmonicity, the long free paths of sound waves, any electrons' heat and a film's interfaces are left out.", "known_error": "It usually reads low, and it failed its check on films. For about 55 bulk oxide glasses at room temperature, it gave a median 0.8 of the measured value, and 0.65 to 1.1 for eight in ten. About a quarter of those were measured as diffusivities, which we multiplied by our own heat capacities. For 19 oxide and nitride films the median was 0.8 too, but that range was 0.5 to 1.6, and it predicted the changes between one laboratory's films no better than assuming none. In–Zn and In–Ga–Zn oxides read 0.45 to 0.75, and no oxide of Hf or Zr could be checked. Other temperatures are nearly unchecked, and the cold values can be much lower still, as Si₃N₄'s was at 100 K.", "at_300_k_w_per_m_k": 1.09, "along_x_y_and_z_at_300_k_w_per_m_k": [1.04, 1.12, 1.13], "by_temperature_w_per_m_k": {"100 K": 0.477, "150 K": 0.708, "200 K": 0.88, "250 K": 1.0, "300 K": 1.09, "400 K": 1.21, "500 K": 1.27, "600 K": 1.31}}, "dielectric_response": {"method": "Perturbation theory in r²SCAN+rVV10 by our DFT code, on a shifted 2×2×2 mesh, with the ions' part from the harmonic modes at Γ. One soft mode can dominate that part in a cell.", "known_error": "These weren't themselves checked against measurements. In 356 oxide cells both constants were a median 2% above those of a method in VASP, whose static constant erred by about 25% against measured oxides. That one was 1.6 to 1.8 times too high for five of nine films with much La or Zr, and only 0.4 to 0.6 of the four highest measured constants, those of Nb₂O₅, SrTa₂O₆, LaLuO₃ and a bismuth borate.", "electronic_dielectric_constant": 5.02, "static_dielectric_constant": 26.2, "mean_born_charges_e": {"Al": 3.41, "La": 4.55, "Nb": 6.07, "O": -2.52, "Ti": 5.09}}, "run_times": ["r²SCAN+rVV10 relaxation, perturbation theory with a field and Allen–Feldman sums in our DFT code (98 atoms): 521 s on 16 vCPUs (AMD EPYC)."]}